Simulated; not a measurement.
{"formula": "Mn2IrGe", "space_group": "P4/mmm", "property": "magnetic moments under pressure", "method": {"name": "r²SCAN, from cells of slightly less and more volume with the shape and atoms relaxed, at 0 K", "program": "dft", "known_error": "In our tests of r²SCAN on three strongly magnetic metals, the net moment's fall with pressure was within 12% of the measured one in two of them, but three times too small in YFe₂, and in 29 crystals whose d ln m/d ln V was 1 or more, another meta-GGA found no magnetic order in half, and typically differed by a factor of two in the rest."}, "notes": ["r²SCAN can give V, Cr or Mn moments that are too large, or that the real metal lacks, and may then make it far too soft. In one test, on ten metals in which a third or more of the atoms were of those elements and had at least 1 μB, three bulk moduli were 24 to 43% below the measured ones, and the rest within 18%.", "The values leave out spin–orbit coupling.", "The remaining notes are on the crystal's structure and ground state.", "r²SCAN can give a metal moments that are too large, or that the real one lacks, and can choose the wrong order.", "r²SCAN's large moments on Mn made several metals' volumes over 5% too large in our tests."], "caution": "The crystal's structure or ground state is in some doubt; see the notes after the results.", "structure": {"cell": {"a": 3.827, "c": 3.843}, "sites": [["Mn", "2e", 0, 0.5, 0.5], ["Ir", "1a", 0, 0, 0], ["Ge", "1c", 0.5, 0.5, 0]], "relaxed_in": "r²SCAN", "starting_structure": "a calculated one from the Alexandria database"}, "values": {"log_moment_slope_with_log_volume": 0.66, "hydrostatic_bulk_modulus_GPa": 159}, "ground_state": {"method": "r²SCAN", "program": "dft", "energy_above_hull_meV_per_atom": 17, "magnetic_order": "antiferromagnetic"}, "notes_on_the_results": {"notes": ["With 2% less and more volume (steps of 0.02 in ln V), and the shape and atoms relaxed, in the same magnetic order, the pressure changes by +3.33 and −3.03 GPa, which is a bulk modulus of 159 GPa. Each 1% of volume changes a by 0.36% and c by 0.27%.", "The integral of the spin density's size, which is 2.01 μB per atom, changes by −1.36% when squeezed and by +1.30% when stretched, so d ln m/d ln V is 0.66.", "The remaining notes are on the crystal's structure and ground state.", "In its magnetic order, a distortion shifts atoms by up to 0.02 Å, which is averaged out in the structure that is given."]}, "run_times": {"this_property": ["r²SCAN relaxation in a fixed cell, 5 runs (16 atoms, 400 k-points, spin-polarised): from 27 s (1 step) to 44 s (3 steps) on 16 vCPUs (AMD EPYC), summing to 2.9 min."]}}